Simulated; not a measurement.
{"formula": "Al2Se5", "space_group": "C2/m", "property": "electronic permittivity and Born charges", "method": {"name": "HSE06 perturbation theory, with the ions held, on the structure from r²SCAN+rVV10", "program": "dft", "known_error": "In our tests of HSE06 on 19 crystals without moments, the electronic permittivity was typically 2% from the measured one, and at worst 35% too low."}, "notes": ["The indices and the reflectance, at normal incidence, hold well below the gap and above the vibrations, and the polarisability is by Clausius and Mossotti's relation. A single permittivity is a mean over directions, and the single index and the reflectance follow from the mean electronic permittivity. The principal indices are listed lowest first, and the birefringence is their spread.", "Tensors have x along a and y in the plane of a and b, and a Born tensor is that of the atom at its site's listed position, with a row for each direction of the field. An element's sites are numbered in the structure's order.", "The remaining notes are on the crystal's structure and ground state.", "The gap in r²SCAN+rVV10 is typically 20 to 30% too narrow, by our tests."], "caution": "Some of these results are doubtful; see the notes after them.", "structure": {"cell": {"a": 12.763, "b": 3.777, "c": 9.018, "beta": 126.53}, "sites": [["Al", "4i", 0.3734, 0, 0.6049], ["Se", "2a", 0, 0, 0], ["Se", "4i", 0.1794, 0, 0.5996], ["Se", "4i", 0.4168, 0, 0.1169]], "relaxed_in": "r²SCAN+rVV10", "starting_structure": "a calculated one from the Alexandria database"}, "values": {"electronic_permittivity": 7.89, "refractive_index": 2.81, "principal_refractive_indices": [2.218, 2.574, 3.483], "birefringence": 1.265, "reflectance_below_the_gap": 0.226, "electronic_polarisability_Å3_per_formula_unit": 29.1, "electronic_permittivity_tensor": [[5.49, 0, -0.81], [0, 12.1, 0], [-0.81, 0, 6.05]], "born_charges_e": [{"site": "Al", "mean": 2.26, "tensor": [[1.19, 0, -0.1], [0, 2.65, 0], [0.97, 0, 2.92]]}, {"site": "Se1", "mean": 3.36, "tensor": [[1.34, 0, -1.16], [0, 9.01, 0], [-2.08, 0, -0.27]]}, {"site": "Se2", "mean": -1.53, "tensor": [[-1.05, 0, 0.07], [0, -2.28, 0], [-0.42, 0, -1.24]]}, {"site": "Se3", "mean": -2.41, "tensor": [[-0.81, 0, 0.61], [0, -4.88, 0], [0.49, 0, -1.54]]}]}, "ground_state": {"method": "r²SCAN+rVV10", "program": "dft", "energy_above_hull_meV_per_atom": 36, "magnetic_order": "none"}, "notes_on_the_results": {"notes": ["Those differ slightly, which adds to the error of any difference between the runs, and can by itself fail a check.", "The field's first k-mesh was too coarse, so HSE06's response is from a finer one.", "Light that passes straight through the layers has indices of 2.386 and 3.483, which differ by 1.097.", "The structure's stability wasn't tested in HSE06. In r²SCAN+rVV10 a vibration at Γ is imaginary, at 54i cm⁻¹."]}, "run_times": {"this_property": ["HSE06 single point (7 atoms, 24 k-points): 9 s on 16 vCPUs (AMD EPYC).", "HSE06 DFPT permittivity and Born charges with their ground state (7 atoms, 24 k-points): 6.6 min on 16 vCPUs (AMD EPYC).", "r²SCAN DFPT permittivity and Born charges with their ground state (7 atoms, 24 k-points): 77 s on 4 vCPUs (AMD EPYC).", "r²SCAN DFPT permittivity and Born charges with their ground state (7 atoms, 108 k-points, further k-points of its own for the field's response): 32 s on 16 vCPUs (AMD EPYC).", "HSE06 DFPT permittivity and Born charges with their ground state (7 atoms, 108 k-points, further k-points of its own for the field's response): 86 s on 32 vCPUs (AMD EPYC).", "Together these used 2.8 vCPU-hours."]}}